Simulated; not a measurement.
{"formula": "La2Fe2Si2B", "space_group": "C2/m", "property": "magnetic ordering temperature, exchange couplings and magnons", "method": {"name": "r²SCAN linear response, with a classical Monte Carlo", "program": "The DFT code and UppASD 6.0.2"}, "notes": ["The spins are turned slightly, with all the electrons free to relax, and the energy is mapped on E = −Σ J e·e over pairs of unit vectors, so a positive J favours parallel spins.", "The Curie–Weiss temperature is much rougher than an ordering temperature, and can have the wrong sign where couplings compete.", "A coupling's neighbours are the number of such pairs that an atom of its first site has, on average.", "The remaining notes are on the crystal's structure and ground state.", "r²SCAN puts the magnetic metals Cr, Fe and Co too low in energy beside many of their compounds, so one that has been made can seem unstable, most of all where that element is among its competing phases.", "r²SCAN can give a metal moments that are too large, or that the real one lacks, and can choose the wrong order."], "caution": "Some of these results are doubtful; see the notes after them.", "values": {"neel_temperature_K": 289, "mean_field_temperature_K": 468, "curie_weiss_temperature_K": -824, "model_keeps_the_order": true, "magnon_bandwidth_meV": 232, "fastest_magnon_speed_km_per_s": 110, "mean_spins_with_what_they_induce_μB": {"Fe": 1.04}, "chief_couplings": [{"pair": "Fe–Fe", "distance_Å": 3.01, "neighbours": 2, "spins": "opposed", "J_meV": -45.9}, {"pair": "Fe–Fe", "distance_Å": 3.79, "neighbours": 1, "spins": "opposed", "J_meV": -32.2}, {"pair": "Fe–Fe", "distance_Å": 4.16, "neighbours": 2, "spins": "parallel", "J_meV": -12.9}, {"pair": "Fe–Fe", "distance_Å": 5.63, "neighbours": 2, "spins": "opposed", "J_meV": -7.1}, {"pair": "Fe–Fe", "distance_Å": 5.98, "neighbours": 4, "spins": "parallel", "J_meV": -5.3}, {"pair": "Fe–Fe", "distance_Å": 6.85, "neighbours": 2, "spins": "opposed", "J_meV": -4.5}]}, "structure": {"cell": {"a": 11.217, "b": 4.155, "c": 7.269, "beta": 129.72}, "sites": [["La", "4i", 0.4425, 0, 0.6969], ["Fe", "4i", 0.1999, 0, 0.0883], ["Si", "4i", 0.1912, 0, 0.7624], ["B", "2a", 0, 0, 0]], "relaxed_in": "r²SCAN", "starting_structure": "a guess, made by putting other elements into a structure that a learned potential had relaxed, and scaling its cell"}, "ground_state": {"method": "r²SCAN", "program": "dft", "energy_above_hull_meV_per_atom": 101, "magnetic_order": "antiferromagnetic"}, "notes_on_the_results": {"notes": ["The state that began with all its spins parallel has lost its moments, and lies 47 meV per spin above this order in r²SCAN, which is far less than parallel spins do in the model. So its spins don't follow the model, and none of these values can be relied on.", "In this calculation it is a metal.", "All of one atom's couplings add up to: Fe +121 meV. In such a sum each counts as positive where it favours this order. The model fades them out between 12 and 24 Å, and each sum is of the faded ones, though the chief couplings are given whole. In the model, parallel spins lie 167 meV per spin above this order, with the structure held.", "In the model this order is stable against every small turn, so no spiral, canting or other order lies lower.", "Moments this small change their size as they turn, which the model leaves out, so the temperatures may be wrong by a factor of two or more. Couplings that oppose this order cancel 35% of those that favour it. The Monte Carlo's figure is sensitive to errors in that share.", "The magnons are from linear spin-wave theory without anisotropy. The higher magnons would be broadened by the electrons' spin flips. The model holds these small moments at a fixed size, so its magnons may be far off.", "The response is on a k-mesh of 756 points, with a smearing of 0.1 eV.", "A metal's distant couplings converge slowly. In our test on 142 metals of up to 16 atoms, by the force theorem, a k-mesh 1.5 times as fine, with the couplings faded out by 36 Å, changed the mean-field temperature by a median 1%. It changed those stiffnesses and magnon speeds that we would give as values by a median 3%, and one in ten by over 14%, and it reversed the order's stability against small turns in 9 of the metals."]}, "run_times": {"this_property": ["r²SCAN single point (7 atoms, 144 k-points, spin-polarised, light settings): 18 s on 4 vCPUs (AMD EPYC).", "r²SCAN single point with exchange couplings (7 atoms, 756 k-points, spin-polarised): 7.1 min on 8 vCPUs (Intel Xeon).", "UppASD, classical Heisenberg Monte Carlo temperature scan with the model's ground state and spin waves (2 spins and 899 couplings per cell, supercells of some thousands of spins): 6.5 min on 2 vCPUs (AMD EPYC).", "Together these used 71 vCPU-minutes."]}}